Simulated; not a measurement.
{"material": "a (100) superlattice of rutile TiO₂ and GeO₂, with 3 and 1 planes of cations in turn, stress-free", "wanted": "its permittivity, soft modes and gap, as a capacitor's dielectric", "series": ["a (100) superlattice of rutile TiO₂ and another oxide, with 3 and 1 planes of cations in turn, stress-free: that oxide changes", "a (hkl) superlattice of rutile TiO₂ and GeO₂, with 3 and 1 planes of cations in turn, stress-free: the layers' plane changes", "a (100) superlattice of rutile TiO₂ and GeO₂, stress-free: the number of planes of each changes"], "method": "Plane-wave PAW DFT in VASP 6.6.1 (a patched build, r10), at 0 K and without spin, in a neutral periodic cell, Ti₆Ge₂O₁₆. It has a cutoff of 600 eV, mostly the GW potentials, a correction for Pulay stress, and 12 k-points, moved a quarter of a step off Γ. The learned potential PET-MAD searched for distortions from 34 shaken starts, and PBEsol relaxed its lowest minimum. Each functional relaxed the atoms and the lattice itself, and went on downhill wherever a vibration at Γ was unstable, alone or with a strain, whose stiffness was taken from the learned potential. So only distortions with this cell's period were tried. Force constants are by central differences: along all 69 directions in PBEsol, and along the soft and polar ones (10 in r²SCAN+rVV10 and 12 in the LDA) in the others, with PBEsol's between the rest. Optical permittivities and Born charges are by perturbation theory, which VASP doesn't have for meta-GGAs. So each permittivity that is labelled r²SCAN+rVV10 has that functional's structure and forces, but PBEsol's optical part and Born charges on that structure. For fields of 1 MV/cm, the atoms are relaxed at fixed strain under the field's forces on their zero-field Born charges, with the symmetry that the field leaves. Gaps are on a finer mesh through Γ. A hybrid's is for the r²SCAN+rVV10 structure, as PBEsol's gap there plus the hybrid's change from it on a coarse mesh. The dielectric-dependent hybrid is PBE0 with its share of exact exchange set to 1 over PBEsol's mean optical permittivity there. In r²SCAN+rVV10 the force on an atom of Ge has a numerical ripple as it crosses the real-space grid. That was measured by sliding the whole crystal rigidly, at one k-point, and taken off the force constants, though some of it remains in the structure and in the values in a field. ", "definitions": "Permittivities are relative and at fixed strain, for one domain with classical ions at 0 K, and have no part from moving walls, hopping defects or carriers. a, b and c are the conventional axes of the ideal rutile structure, as this cell deforms them. Where it shears them, values along a, b and c are along the three perpendicular directions that lie nearest to them. A mean is a third of the trace. A numerical range is for every force constant being 0.1 eV/Å² stiffer or softer, and a permittivity is given as over a value where a direction that carries a dipole is too flat to resolve. The permittivity between two fields is the change in electric displacement over the change in field, each applied to the relaxed cell. An axis's soft mode is the lowest transverse vibration that gives at least a tenth of the ions' permittivity along it, or else the one that gives most. Where several give about a tenth, a slight change in the forces can change which that is. A negative frequency is an imaginary one. A polar distortion is one that allows a polarisation which the ions on their ideal sites wouldn't, and may be only a dopant's off-centring. Shifts are from the nearest ideal sites, less the anions' mean shift. Their polarisation has no part from the electrons, and includes that of the atoms that move around a dopant or vacancy, which isn't ferroelectricity. Space groups hold within 0.012 Å, and coordinations are Hoppe's effective ones. A cell's framework is the bonds of the cations on Ti's sites, up to 1.3 times each one's mean length. The cell counts as its phase while it keeps most of the ideal framework's bonds, gains few others, and keeps roughly its shape, so it may be tilted, distorted, or rebuilt around a dopant.", "known_errors": ["Against measurements, where the first method is judged by marks that were set beforehand. In these checks alone, a cell with any polar distortion counts as having a 1/ε of 0, since none of the measured crystals is ferroelectric.", "1/ε of rutile, anatase, SnO₂ and GeO₂ at room temperature, in r²SCAN+rVV10, PBEsol and the LDA: 7 values are off by a mean 27%, 31% and 21%, or with signs −23%, −31% and −19% (mark 20%). That misses.", "1/ε of rutile, titanates and BaZrO₃ under 50 K, in r²SCAN+rVV10, PBEsol and the LDA: 6 values are off by a mean 32%, 49% and 31%, or with signs −27%, −49% and −2.7% (mark 20%). That misses.", "1/ε between undoped oxides or their axes, in r²SCAN+rVV10, PBEsol and the LDA: 20 changes are off by 23%, 24% and 26% of their mean size (mark 50%); the sign is right in 20, 20 and 20 of 20 (mark 80%). That passes. Scored again afterwards, with each polar cell's own permittivity: 20 changes are off by 24%, 26% and 26% of their mean size; the sign is right in 20, 19 and 20 of 20.", "SrTiO₃'s permittivity between ±1 MV/cm at room temperature, from a fit that is probably extrapolated, and which of two directions in rutile a field lowers more, in r²SCAN+rVV10, PBEsol and the LDA: 1 value is off by 39%, 54% and 17%, or with signs 39%, 54% and 17% (mark 30%); the sign is right in 1, 1 and 1 of 1 (mark 100%). That misses.", "Undoped oxides' soft modes at room temperature, in r²SCAN+rVV10, PBEsol and the LDA: 11 values are off by a mean 17%, 27% and 15%, or with signs −14%, −27% and −9% (mark 15%). That misses.", "Undoped oxides' lattice constants at room temperature, in r²SCAN+rVV10, PBEsol and the LDA: 12 values are off by a mean 0.2%, 0.3% and 1.2%, or with signs −0.2%, −0.3% and −1.2% (mark 0.5%). That passes.", "Undoped oxides' optical permittivity, which for the first method is PBEsol's on its structure, in r²SCAN+rVV10, PBEsol and the LDA: 7 values are off by a mean 15%, 16% and 15%, or with signs 15%, 16% and 15% (mark 10%). That misses.", "Undoped oxides' gaps, mostly optical ones, in HSE06, the dielectric-dependent hybrid, r²SCAN+rVV10, PBEsol and the LDA: 18 values are off by a mean 8%, 6%, 29%, 42% and 40%, or with signs −2.6%, 3.0%, −29%, −42% and −40% (mark 10%); 11 changes are off by 38%, 20%, 38%, 48% and 43% of their mean size (mark 50%); the sign is right in 10, 11, 10, 9 and 10 of 11 (mark 80%). That passes.", "No superlattice has a check against measurements.", "Undoped rutile TiO₂ is much too soft here. Its permittivity in r²SCAN+rVV10 is about 270 along a and 440 along c, against a measured 90 and 167 at room temperature, and 115 and 251 at 4 K (Samara and Peercy). So it probably turns polar too readily with strain or dopants. In PBEsol even the stress-free crystal distorts, by its vibration at (½, ½, ¼), which the real one doesn't.", "A ferroelectric cell's permittivity is that of one frozen domain. So a dopant or strain that makes it more polar can lower it here, and yet raise it at room temperature, by bringing the Curie point nearer. No such permittivity has a check against measurements.", "A finer k-mesh moved a soft mode's force constant by up to 0.1 eV/Å² in rutile, anatase and SrTiO₃, which is about 3% of a permittivity of 100, and 30% of one of 1,000. Equivalent axes can differ by as much. Four cases were repeated whole on finer meshes, which moved their gaps by under 1%.", "In the first 63 repeats in Quantum ESPRESSO, with other potentials, PBEsol's 1/ε differed by a median 3%. Soft crystals differed more: KTaO₃'s permittivity was about 330 here and 2,500 there, and BaO's 109 and 75.", "The learned potential slightly favours polar forms. Of the first 135 cells that were searched again from another seed, two ended lower, by 1 and 4 meV per formula unit. "], "static_permittivity_normal_to_the_layers": {"r²SCAN+rVV10": 49.6, "PBEsol": 56.3, "LDA": 46.9}, "static_permittivity_along_a_b_c": {"r²SCAN+rVV10": [49.7, 61.7, 201], "PBEsol": [56.4, 71.9, 407], "LDA": [47.0, 57.7, 180]}, "mean_static_permittivity": {"r²SCAN+rVV10": 104, "PBEsol": 178, "LDA": 94.9}, "principal_static_permittivities": {"r²SCAN+rVV10": [41.6, 69.7, 201], "PBEsol": [48.6, 79.7, 407], "LDA": [41.0, 63.6, 180]}, "optical_permittivity_along_a_b_c": {"PBEsol on the r²SCAN+rVV10 structure": [6.34, 6.38, 7.85], "PBEsol": [6.31, 6.35, 7.85], "LDA": [6.32, 6.38, 7.83]}, "normal to the layers": {"static_permittivity's_numerical_range": {"r²SCAN+rVV10": [48.9, 50.4], "PBEsol": [55.3, 57.4], "LDA": [46.3, 47.6]}, "permittivity_between_fields_of_±1_MV_per_cm": {"r²SCAN+rVV10": 49.9, "PBEsol": 55.9, "LDA": 46.8}, "polarisation_gained_in_each_field_uC_per_cm2": {"r²SCAN+rVV10": [4.33, 4.33], "PBEsol": [4.86, 4.86], "LDA": [4.05, 4.05]}, "energy_stored_in_each_field_J_per_cm3": {"r²SCAN+rVV10": [2.15, 2.15], "PBEsol": [2.41, 2.41], "LDA": [2.02, 2.02]}}, "soft_mode_along_a_b_c_per_cm": {"r²SCAN+rVV10": [189, 189, 88], "PBEsol": [175, 175, 66], "LDA": [191, 191, 98]}, "its_share_of_the_ions'_permittivity": {"r²SCAN+rVV10": [0.24, 0.57, 0.27], "PBEsol": [0.25, 0.75, 0.54], "LDA": [0.1, 0.38, 0.2]}, "the_cell's_lowest_and_highest_optical_vibration_per_cm": {"PBEsol": [66, 797]}, "gap_eV": {"r²SCAN+rVV10": 2.01, "PBEsol": 1.6, "LDA": 1.59, "HSE06": 3.22, "dielectric-dependent hybrid": 2.97}, "dielectric-dependent_hybrid's_share_of_exact_exchange": 0.146, "space_group": {"r²SCAN+rVV10": "P2/m", "PBEsol": "P2/m", "LDA": "P2/m"}, "a_b_c_A": {"r²SCAN+rVV10": [4.551, 4.545, 2.926], "PBEsol": [4.563, 4.558, 2.918], "LDA": [4.523, 4.517, 2.898]}, "angles_deg": {"r²SCAN+rVV10": [90.0, 90.0, 89.7], "PBEsol": [90.0, 90.0, 89.8], "LDA": [90.0, 90.0, 89.8]}, "volume_per_formula_unit_A3": {"r²SCAN+rVV10": 30.26, "PBEsol": 30.35, "LDA": 29.61}, "mean_polar_shift_of_Ti_along_a_b_c_A": {"r²SCAN+rVV10": [0.0, 0.0, 0.0], "PBEsol": [0.0, 0.0, 0.0], "LDA": [0.0, 0.0, 0.0]}, "what_explains_them_in_r²SCAN+rVV10": {"by_element": {"Ti": {"mean_bond_A": 1.949, "shortest_bond_A": 1.924, "coordination": 6.0, "largest_shift_A": 0.04, "mean_PBEsol_born_charge_along_a_b_c_e": [5.43, 5.67, 7.66]}, "Ge": {"mean_bond_A": 1.903, "shortest_bond_A": 1.894, "coordination": 6.0, "largest_shift_A": 0.0, "mean_PBEsol_born_charge_along_a_b_c_e": [5.82, 5.2, 4.46]}, "O": {"largest_shift_A": 0.07, "mean_PBEsol_born_charge_along_a_b_c_e": [-2.76, -2.78, -3.43]}}, "framework's_bonds": {"ideal": 48, "lost": 0, "new": 0}, "valence_edge": {"over_the_mean_potential_at_the_oxygen_cores_eV": 122.9, "elements'_shares": {"O": 0.98}}, "conduction_edge": {"over_the_mean_potential_at_the_oxygen_cores_eV": 124.91, "elements'_shares": {"Ti": 0.86, "Ge": 0.07, "O": 0.07}}}, "changes": {"from": "rutile TiO₂, stress-free", "1000 over the mean static permittivity": {"r²SCAN+rVV10": 6.5, "PBEsol": 3.5, "LDA": 6.4, "methods_agree_on_the_sign": "yes"}, "the gap, in eV": {"r²SCAN+rVV10": -0.2, "PBEsol": -0.27, "LDA": -0.25, "HSE06": -0.18, "dielectric-dependent hybrid": -0.03, "methods_agree_on_the_sign": "yes"}}, "r²SCAN+rVV10_structure": {"cell_A": [[0.01, 4.545, 0.0], [0.0, 0.0, 5.851], [9.103, 0.02, 0.0]], "fractional_positions": {"Ti": "0.9987 0.0000 0.9952; 0.5000 0.2500 0.2500; 0.9987 0.5000 0.9952; 0.5000 0.7500 0.2500; 0.0013 0.0000 0.5048; 0.0013 0.5000 0.5048", "Ge": "0.5000 0.2500 0.7500; 0.5000 0.7500 0.7500", "O": "0.3019 0.0000 0.1524; 0.6981 0.0000 0.3476; 0.8052 0.2500 0.0933; 0.1948 0.2500 0.4067; 0.3019 0.5000 0.1524; 0.6981 0.5000 0.3476; 0.8052 0.7500 0.0933; 0.1948 0.7500 0.4067; 0.3110 0.0000 0.6546; 0.6890 0.0000 0.8454; 0.7980 0.2500 0.6039; 0.2020 0.2500 0.8961; 0.3110 0.5000 0.6546; 0.6890 0.5000 0.8454; 0.7980 0.7500 0.6039; 0.2020 0.7500 0.8961"}}, "run_times": ["a search with the learned potential PET-MAD, 3 runs (24 atoms): 45 to 64 s each on 16 vCPUs (AMD EPYC).", "PBEsol relaxation in VASP, 8 runs (24 atoms): 120 to 577 s each on 16 vCPUs (AMD EPYC, Intel Xeon).", "PBEsol forces on displaced atoms in VASP, 11 runs (24 atoms): 512 to 996 s each on 16 vCPUs (AMD EPYC, Intel Xeon).", "r²SCAN+rVV10 relaxation in VASP, 5 runs (24 atoms): 843 to 1,492 s each on 16 vCPUs (AMD EPYC, Intel Xeon).", "PBEsol permittivity and Born charges by perturbation theory in VASP, 4 runs (24 atoms): 802 to 1,226 s each on 16 vCPUs (AMD EPYC, Intel Xeon).", "r²SCAN+rVV10 forces on displaced atoms in VASP, 6 runs (24 atoms): 676 to 924 s each on 16 vCPUs (AMD EPYC, Intel Xeon).", "r²SCAN+rVV10 forces on a crystal that slides across the grid in VASP, 3 runs (24 atoms): 154 to 387 s each on 16 vCPUs (AMD EPYC, Intel Xeon).", "r²SCAN+rVV10 relaxation under constant forces in VASP (24 atoms): 672 s on 16 vCPUs (Intel Xeon).", "r²SCAN+rVV10 levels on a fine mesh in VASP (24 atoms): 817 s on 16 vCPUs (AMD EPYC).", "PBEsol relaxation under constant forces in VASP (24 atoms): 194 s on 16 vCPUs (AMD EPYC).", "PBEsol levels on a fine mesh in VASP, 4 runs (24 atoms): 126 to 425 s each on 16 vCPUs (AMD EPYC, Intel Xeon).", "LDA relaxation in VASP, 3 runs (24 atoms): 311 to 877 s each on 16 vCPUs (AMD EPYC).", "LDA forces on displaced atoms in VASP, 4 runs (24 atoms): 286 to 515 s each on 16 vCPUs (AMD EPYC, Intel Xeon).", "LDA permittivity and Born charges by perturbation theory in VASP (24 atoms): 740 s on 16 vCPUs (AMD EPYC).", "LDA relaxation under constant forces in VASP (24 atoms): 170 s on 16 vCPUs (AMD EPYC).", "LDA levels on a fine mesh in VASP (24 atoms): 383 s on 16 vCPUs (AMD EPYC).", "HSE06 single point in VASP, 3 runs (24 atoms): 557 to 667 s each on 32 vCPUs (AMD EPYC, Intel Xeon).", "dielectric-dependent hybrid single point in VASP (24 atoms): 570 s on 32 vCPUs (AMD EPYC)."]}